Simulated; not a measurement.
{"formula": "SrPt4Ge12", "space_group": "Im-3", "property": "phonon-limited electrical resistivity", "method": {"name": "Harmonic phonons and their coupling to the electrons by linear response in PBEsol, with spin–orbit coupling, and then the Boltzmann equation, whose result our own script scales to the converged plasma energy", "program": "dft", "known_error": "In our tests on 16 heavy metals it gave 0.6 to 1.3 times the measured resistivities, and typically 0.85 times."}, "notes": ["The mesh of phonons stands for a supercell 15 Å wide. The electrons' smearing of 0.4 eV, with which the phonons were calculated, can hide a weak charge-density wave. For the sums over the Fermi surface, the phonons and their coupling were interpolated onto a much denser mesh.", "The mean free path isn't scaled to the converged plasma energy, and its convergence with the mesh for the Fermi surface wasn't checked. With an eighth of the points on the mesh for the Fermi surface, the resistivity comes out within 1%, and the wire's differs by under 1%. The full mesh's density of states is within 3% of the converged one. The phonons' own mesh wasn't refined.", "In our tests on 19 superconductors, which were without spin–orbit coupling, λ in PBEsol missed the value inferred from experiment by a factor of 1.4 on average.", "It's in PBEsol since we don't run r²SCAN's linear response with spin–orbit coupling."], "caution": "Some of these results are doubtful; see the notes after them.", "structure": {"cell": {"a": 8.682}, "sites": [["Sr", "2a", 0, 0, 0], ["Pt", "8c", 0.25, 0.25, 0.25], ["Ge", "24g", 0, 0.1504, 0.3551]], "relaxed_in": "r²SCAN", "starting_structure": "a calculated one from the Materials Cloud three-dimensional crystals database, as copied in the data set Massive Atomic Diversity"}, "values": {"resistivity_300K_microohm_cm": 92, "resistivity_rise_300K_percent_per_K": 0.35, "resistivity_77K_microohm_cm": 17, "resistivity_of_8nm_wire_along_best_of_three_axes_300K_microohm_cm": 120, "current_weighted_mean_free_path_300K_nm": 2.7, "drude_lifetime_300K_fs": 5.2, "electronic_thermal_conductivity_by_wiedemann_franz_300K_W_per_m_K": 7.9, "plasma_energy_eV": 3.2, "root_mean_square_fermi_speed_1e6_m_per_s": 0.4, "states_of_both_spins_at_fermi_level_per_eV_per_atom": 0.47, "electron_phonon_coupling_lambda": 0.83, "transport_electron_phonon_coupling": 0.82, "phonon_energy_below_which_half_of_the_transport_coupling_lies_meV": 12, "phonon_energy_below_which_half_of_the_resistivity_at_77K_lies_meV": 9.1}, "measured": ["Measured: electron–phonon coupling constant 0.71 (polycrystal, by McMillan's formula, McMillan formula from Tc and calorimetric Debye temperature)."], "ground_state": {"method": "r²SCAN", "program": "dft", "energy_above_hull_meV_per_atom": 21, "magnetic_order": "none"}, "notes_on_the_results": {"notes": ["The values aren't for the structure given, but for the one to which it relaxes again in PBEsol without spin–orbit coupling, where its volume is 1.3% smaller.", "In μΩ cm, the resistivity is 1207 times the transport coupling, λ_tr, over the square of the plasma energy in eV, times 0.97 for how fully 300 K excites the phonons, and times 0.99 for the rest: the current favours the states that scatter least, and the bands change within kT of the Fermi level. The rise with temperature and the value at 77 K are by Ziman's formula, which at 77 K lay 10 to 80% above the full Boltzmann equation in our tests.", "The mean free path is so short that a real crystal's resistivity would begin to saturate, below the value given. The wire is a square one along an edge of the cubic cell, whose walls scatter every electron diffusely. Wires in other directions may differ: in our two tests on cubic metals, they gave up to 7% more in NiAl, and about twice as much in ReO₃."]}, "run_times": {"this_property": ["PBEsol single point, 2 runs (17 atoms): 6 s (3×3×3 k-mesh) and 16 s (256 k-points) on 4 vCPUs (AMD EPYC).", "PBEsol relaxation (17 atoms, 5×5×5 k-mesh, 5 steps): 14 s on 4 vCPUs (AMD EPYC).", "PBEsol+SOC DFPT electron–phonon coupling with its ground state, Boltzmann resistivity and Eliashberg equations (17 atoms, 4×4×4 k-mesh, 2×2×2 q-mesh, 12×12×12 fine k- and q-mesh): 49 min on 60 vCPUs (Intel Xeon).", "Together these used 49 vCPU-hours."]}}